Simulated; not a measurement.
{"formula": "Na2LiHgF6", "space_group": "P1", "property": "relaxed structure and formation energy", "method": {"name": "r²SCAN", "program": "dft", "known_error": "On oxides and halides in our tests, it missed measured formation enthalpies by 0.07 eV per atom and volumes by 1% on average. Its competing phases and elements may have used any of our builds. Put on one zero, their energies agreed within 0.13 meV per atom in nine of ten, but about one magnetic run in fifty ended in another state."}, "notes": ["A learned potential took the relaxation's first steps, and DFT finished it. No distortion of lower symmetry was looked for, except any that an order of spins or orbitals brings, so the crystal may be unstable against one.", "The values with spin–orbit coupling rest on a further run, with no atom moved and the spins started along c. All the others leave it out.", "The hull is built from a list of measured and predicted phases of these elements, in the same method. Most of those were relaxed by a learned potential and then loosely by DFT, which in a few left the potential's cell as it was.", "A label such as Na1 counts that element's sites, in the structure's order.", "The formation energy is relative to bcc Na, bcc Li, solid Hg and F₂ molecules.", "Our list of phases has no other structure of this formula, so none was compared.", "r²SCAN can choose the wrong magnetic order, or give one to a crystal that really has none."], "caution": "Some of these results are doubtful; see the notes after them.", "values": {"formation_energy_eV_per_atom": -2.304, "energy_above_hull_meV_per_atom": 64, "cohesive_energy_eV_per_atom": 3.25, "band_gap_eV": 0.44, "gap_is_direct": false, "least_direct_gap_eV": 0.55, "density_g_per_cm3": 4.68, "volume_Å3_per_atom": 13.04, "magnetic_order": "ferromagnetic", "kind_of_order_is_decided_in_this_method": false, "net_moment_μB_per_formula_unit": 1.0, "formation_energy_with_spin_orbit_eV_per_atom": -2.309, "band_gap_with_spin_orbit_eV": 0.46, "dimensions_of_bonding": 3, "is_polar": true, "nearest_neighbours_Å": {"Li–F": 1.9, "Hg–F": 2.08, "Na–F": 2.2}, "neighbours": {"Na1 and Na2": "6 F at 2.20 to 2.53 Å [NaF₆ octahedron, uneven bonds, angles 71 to 118°]", "Li": "6 F at 1.90 to 2.21 Å [LiF₆ octahedron, uneven bonds, angles 81 to 101°]", "Hg": "6 F at 2.08 to 2.39 Å", "F1 and F2": "1 Li at 1.90 to 1.97 Å, 2 Na at 2.20 to 2.31 Å and 1 Hg at 2.34 to 2.39 Å", "F3, F4, F5 and F6": "1 Hg at 2.08 to 2.12 Å, 1 Li at 2.07 to 2.21 Å and 2 Na at 2.25 to 2.53 Å"}, "shortest_distances_of_other_pairs_Å": {"Na–Hg": 3.08, "Na–Li": 3.09, "Na–Na": 3.88, "Li–Hg": 3.95}, "lowest_mixture_of_other_formulas": [{"formula": "NaHgF4", "space_group": "I4/mcm", "share_of_atoms": 0.6, "formation_energy_eV_per_atom": -1.907, "structure_is_by_analogy": true}, {"formula": "LiF", "space_group": "Fm-3m", "share_of_atoms": 0.2, "formation_energy_eV_per_atom": -3.171, "structure_is_from": "the Materials Project"}, {"formula": "NaF", "space_group": "Fm-3m", "share_of_atoms": 0.2, "formation_energy_eV_per_atom": -2.951, "structure_is_from": "the Materials Project"}], "energy_above_that_mixture_meV_per_atom": 64}, "structure": {"cell": {"a": 5.549, "b": 5.577, "c": 5.734, "alpha": 61.19, "beta": 62.66, "gamma": 61.43}, "sites": [["Na", "1a", 0, 0, 0], ["Na", "1a", 0.4715, 0.4947, 0.5068], ["Li", "1a", 0.2031, 0.2061, 0.3564], ["Hg", "1a", 0.703, 0.7023, 0.8666], ["F", "1a", 0.0832, 0.3949, 0.6246], ["F", "1a", 0.309, 0.9379, 0.1838], ["F", "1a", 0.425, 0.8318, 0.6469], ["F", "1a", 0.5704, 0.3348, 0.1385], ["F", "1a", 0.8209, 0.0747, 0.6495], ["F", "1a", 0.9323, 0.5711, 0.1397]], "relaxed_in": "r²SCAN", "before_relaxation": {"source": "a calculated one from the Alexandria database", "space_group": "R3", "cell": {"a": 5.698, "c": 14.684}, "sites": [["Na", "3a", 0, 0, 0], ["Na", "3a", 0, 0, 0.4982], ["Li", "3a", 0, 0, 0.2162], ["Hg", "3a", 0, 0, 0.7117], ["F", "9b", 0.052, 0.3405, 0.2814], ["F", "9b", 0.0643, 0.7013, 0.7869]]}}, "notes_on_the_results": {"notes": ["The crystal's relaxation began in space group R3 with 10 atoms in the primitive cell, and didn't keep that symmetry.", "Through its 6 F, Na1 shares a face with 1 Li, edges with 3 Hg, and corners with 6 Na (Na–F–Na 119 to 122°) and 3 Li. Through its 6 F, Na2 shares a face with 1 Hg, edges with 3 Li, and corners with 6 Na (Na–F–Na 119 to 122°) and 3 Hg. Through its 6 F, Li shares a face with 1 Na, edges with 3 Na, and corners with 3 Na and 6 Hg. Through its 6 F, Hg shares a face with 1 Na, edges with 3 Na, and corners with 3 Na and 6 Li.", "The magnetic order is undecided, since the lowest states are too close to rank with confidence.", "The gap depends on the order: in r²SCAN and on the same k-points, another state, with opposed spins and no net moment, has a gap that is 0.08 eV wider.", "The band gap is indirect, from Γ to the zone-boundary point k = (0, 0.5, 0). Both edges of the gap belong to the minority spin. The least direct gap within one spin lies at a point near k = (0.11, 0.32, −0.04). Here k is in the reciprocal axes of the conventional cell.", "In r²SCAN, a gap as narrow as this crystal's is often half the real one, or less."]}, "run_times": {"relaxation_and_ground_state": ["The learned potential PET-MAD, first guess at the structure, which DFT may not use (10 atoms): 12 s on 4 vCPUs (AMD EPYC).", "r²SCAN single point, 8 runs (10 atoms): from 8 s (162 k-points, light settings) to 21 s (256 k-points, spin-polarised, light settings) on 4 vCPUs (Intel Xeon), summing to 1.9 min.", "r²SCAN single point, 11 runs (spin-polarised): from 4 s (20 atoms, 81 k-points, light settings) to 4.5 min (40 atoms, 256 k-points) on 16 vCPUs, summing to 10 min.", "r²SCAN relaxation, 2 runs (spin-polarised): 23 s (10 atoms, 7×7×7 k-mesh, 6 steps) and 5.6 min (20 atoms, 512 k-points, 13 steps) on 16 vCPUs (Intel Xeon).", "r²SCAN single point with band energies, 3 runs (10 atoms, spin-polarised): from 15 s (5×5×5 k-mesh, bands at 18 k-points) to 46 s (7×7×7 k-mesh, bands at 485 k-points) on 16 vCPUs (Intel Xeon), summing to 89 s.", "r²SCAN+SOC single point with band energies (10 atoms, 5×5×5 k-mesh, bands at 18 k-points): 56 s on 16 vCPUs (Intel Xeon).", "Together these used 5.1 vCPU-hours."]}}